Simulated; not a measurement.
{"material": "LaAlO₃/Na₀.₅Ag₀.₅TaO₃ on Na₀.₅Ag₀.₅TaO₃(001)", "family": "junctions of perovskite oxides", "design": {"substrate": "Na0.5Ag0.5TaO3", "face": "001", "first": "LaAlO3", "second": "Na0.5Ag0.5TaO3"}, "junction": "LaAlO₃/Na₀.₅Ag₀.₅TaO₃ on Na₀.₅Ag₀.₅TaO₃(001)", "structure": "perovskite", "substrate": "Na₀.₅Ag₀.₅TaO₃", "face": "(001)", "method": {"program": "dft", "version": "0.2.0 for most permittivities and relaxations of superlattices", "settings": "PAW at 520 eV. Each layer is relaxed in r²SCAN as a strained bulk crystal. Its band edges are those of a dielectric-dependent hybrid, which is PBE0 with its share of exact exchange set once to the inverse of the layer's electronic permittivity in r²SCAN. r²SCAN adds the shifts from a finer k-mesh and from spin–orbit coupling. The potentials at the atoms of an r²SCAN superlattice line up the two layers, whose middles are held while the interfaces relax, and the barriers are the mean of its two interfaces'."}, "check_against_measurements": {"summary": "The barrier for holes was compared with five measured junctions (Schafranek et al., 2011; Treske et al., 2015; Baniecki et al., 2017; Kim et al., 2019; Hoffmann et al., 2026), which are too few for a verdict. Two of the five are photoemission values that their authors think 0.3 and 0.4 eV too small, and two more junctions were left out since laboratories disagree. Its mean error was 0.58 eV in a value, more than the measured values' mean size of 0.34 eV, and 0.43 eV in a change between two junctions, which beats predicting no change (0.73 eV) only through one of the five. Two barriers calculated as 1.1 eV were measured as 0.16 and 0.30 eV, and one calculated as −0.54 eV as 0.15 eV. HSE06, which hadn't been chosen beforehand, did better on the same five, with 0.37 eV in a value and 0.16 eV in a change. The barrier for electrons did worse than predicting no change, with a mean error of 1.2 eV on six junctions, whose values were derived from valence offsets and gaps, or from tunnelling fits that their authors call underestimates (Kim et al., 2017 and 2019; Cho et al., 2021). Alloys and the gaps are unchecked.", "properties": {"barrier for holes": {"bar": "missed, with too few cases, an error in a change of 0.43 eV, against a bar of 0.35 and 0.73 for predicting no change, and an error in a value of 0.58 eV, against a bar of 0.17", "least_change_taken_as_resolved": "0.75 eV"}}, "failed": {"barrier for electrons": "an error in a change of 0.83 eV, against a bar of 0.13 and 0.27 for predicting no change"}}, "warnings": "An alloy is one small ordered cell, the interfaces are undoped, and the atoms don't vibrate. Whether a layer could be grown, or would relax its strain, separate or take another structure, is untested. Each bulk layer keeps a centre of inversion, so a ferroelectric is calculated unpolarised. The superlattice's free planes can polarise. In five junctions with a titanate, barring their moves in the plane changed the r²SCAN line-up by up to 0.05 eV. Relaxed in the DFT code's r²SCAN, eleven alloys' lattice constants lay from 0.1% below to 0.8% above the interpolated ones, so an alloy's strains can be out by that much. Two B cations in equal amounts are in rock-salt order, whose gap may be far from a random alloy's. The layers share an AO plane at one interface and a BO₂ plane at the other, and the barriers are the mean of the two. Those planes leave no charge even where the cations' valences differ, so any electron gas is left out.", "definitions": "The barrier for electrons is the second layer's conduction edge less the first's, and that for holes is the first's valence edge less the second's. Of the four methods, the last is the result, and the only one that the check against measurements speaks of. The substrate only sets the lattice in the plane. Strain is positive under tension, against a lattice that in an alloy is interpolated linearly between calculated ones.", "barriers_from_the_first_layer_into_the_second_eV": {"r²SCAN": {"electrons": -1.388, "holes": -0.134}, "HSE06": {"electrons": -1.23, "holes": -0.092}, "dielectric-dependent hybrid": {"electrons": -1.345, "holes": -0.36}, "that hybrid with spin–orbit coupling": {"electrons": -1.418, "holes": -0.439}}, "calculated_alignment": "straddling (type I)", "layers": [{"material": "LaAlO₃", "is_an_ordered_model_of_an_alloy": false, "strains_along_the_cell_vectors_in_the_plane_percent": [2.96, 2.96], "principal_strains_in_the_plane_percent": [2.96, 2.96], "strain_along_the_growth_percent": -2.27, "mean_bonds_A": {"Al–O": 1.93}, "mean_B_O_B_angles_degrees": {"in the plane": 169.8, "across the plane": 164.2}, "electronic_permittivity_r2scan": 4.38, "share_of_exact_exchange": 0.228, "orbitals_of_the_edges_r2scan": {"valence": {"O 2p": 0.944, "La 5p": 0.006, "La 5d": 0.043, "La 4f": 0.006}, "conduction": {"O 2s": 0.049, "O 2p": 0.032, "La 5d": 0.88, "La 4f": 0.036}}, "gap_eV": {"r²SCAN": 3.88, "HSE06": 4.779, "dielectric-dependent hybrid": 5.331, "that hybrid with spin–orbit coupling": 5.333}, "structure_before_relaxing_A": {"symbols": ["O", "O", "O", "O", "O", "O", "O", "O", "O", "O", "O", "O", "Al", "Al", "Al", "Al", "La", "La", "La", "La"], "cell": [[5.522, 0.0, 0.0], [0.0, 5.522, 0.0], [0.0, 0.0, 7.452211]], "positions": [[1.24245, 1.51855, -0.186316], [4.00345, 1.24245, 0.186316], [1.51855, 4.27955, -0.186316], [4.27955, 4.00345, 0.186316], [0.276084, 0.0, 1.863053], [2.484916, 2.761, 1.863053], [1.24245, 1.51855, 3.912421], [4.00345, 1.24245, 3.53979], [1.51855, 4.27955, 3.912421], [4.27955, 4.00345, 3.53979], [-0.276084, 0.0, 5.589158], [3.037084, 2.761, 5.589158], [0.0, 0.0, 0.0], [2.761, 2.761, 0.0], [0.0, 0.0, 3.726106], [2.761, 2.761, 3.726106], [2.761, 0.0, 1.863053], [0.0, 2.761, 1.863053], [2.761, 0.0, 5.589158], [0.0, 2.761, 5.589158]]}, "structure_after_relaxing_A": {"symbols": ["O", "O", "O", "O", "O", "O", "O", "O", "O", "O", "O", "O", "Al", "Al", "Al", "Al", "La", "La", "La", "La"], "cell": [[5.522, 0.0, 0.0], [0.0, 5.522, 0.0], [0.0, 0.0, 7.41156]], "positions": [[1.379642, 1.38151, 7.23715], [4.140642, 1.37949, 0.174411], [1.381358, 4.14251, 7.23715], [4.142358, 4.14049, 0.174411], [0.256489, 0.000287, 1.85289], [2.504511, 2.761287, 1.85289], [1.379642, 1.38151, 3.880191], [4.140642, 1.37949, 3.531369], [1.381358, 4.14251, 3.880191], [4.142358, 4.14049, 3.531369], [5.265511, -0.000287, 5.55867], [3.017489, 2.760713, 5.55867], [0.0, 0.0, 0.0], [2.761, 2.761, 0.0], [0.0, 0.0, 3.70578], [2.761, 2.761, 3.70578], [2.756905, -0.000702, 1.85289], [0.004095, 2.760298, 1.85289], [2.765095, 0.000702, 5.55867], [-0.004095, 2.761702, 5.55867]]}}, {"material": "Na₀.₅Ag₀.₅TaO₃", "is_an_ordered_model_of_an_alloy": true, "strains_along_the_cell_vectors_in_the_plane_percent": [0.0, 0.0], "principal_strains_in_the_plane_percent": [0.0, 0.0], "strain_along_the_growth_percent": 0.37, "mean_bonds_A": {"Ta–O": 1.985}, "mean_B_O_B_angles_degrees": {"in the plane": 159.3, "across the plane": 161.4}, "electronic_permittivity_r2scan": 5.35, "share_of_exact_exchange": 0.187, "orbitals_of_the_edges_r2scan": {"valence": {"O 2p": 0.423, "Ag 4d": 0.575}, "conduction": {"Ta 5d": 1.0}}, "gap_eV": {"r²SCAN": 2.358, "HSE06": 3.457, "dielectric-dependent hybrid": 3.626, "that hybrid with spin–orbit coupling": 3.476}, "structure_before_relaxing_A": {"symbols": ["O", "O", "O", "O", "O", "O", "O", "O", "O", "O", "O", "O", "Ta", "Ta", "Ta", "Ta", "Na", "Ag", "Na", "Ag"], "cell": [[5.522, 0.0, 0.0], [0.0, 5.522, 0.0], [0.0, 0.0, 7.81]], "positions": [[1.24245, 1.51855, -0.195232], [4.00345, 1.24245, 0.195232], [1.51855, 4.27955, -0.195232], [4.27955, 4.00345, 0.195232], [0.276125, 0.0, 1.9525], [2.484875, 2.761, 1.9525], [1.24245, 1.51855, 4.100232], [4.00345, 1.24245, 3.709768], [1.51855, 4.27955, 4.100232], [4.27955, 4.00345, 3.709768], [-0.276125, 0.0, 5.8575], [3.037125, 2.761, 5.8575], [0.0, 0.0, 0.0], [2.761, 2.761, 0.0], [0.0, 0.0, 3.905], [2.761, 2.761, 3.905], [2.761, 0.0, 1.9525], [0.0, 2.761, 1.9525], [2.761, 0.0, 5.8575], [0.0, 2.761, 5.8575]]}, "structure_after_relaxing_A": {"symbols": ["O", "O", "O", "O", "O", "O", "O", "O", "O", "O", "O", "O", "Ta", "Ta", "Ta", "Ta", "Na", "Ag", "Na", "Ag"], "cell": [[5.522, 0.0, 0.0], [0.0, 5.522, 0.0], [0.0, 0.0, 7.838798]], "positions": [[1.210984, 1.550044, 7.516574], [3.921262, 1.160242, -0.000924], [1.600738, 4.361758, 7.839722], [4.311016, 3.971956, 0.322224], [0.197032, 0.252247, 1.959699], [2.509389, 2.562477, 1.959699], [1.210984, 1.550044, 4.241623], [3.921262, 1.160242, 3.920323], [1.600738, 4.361758, 3.918475], [4.311016, 3.971956, 3.597175], [5.324968, -0.252247, 5.879098], [3.012611, 2.959523, 5.879098], [-0.0, -0.0, 0.0], [2.761, 2.761, 0.0], [-0.0, -0.0, 3.919399], [2.761, 2.761, 3.919399], [2.782005, -0.019365, 1.959699], [0.035611, 2.725439, 1.959699], [2.739995, 0.019365, 5.879098], [-0.035611, 2.796561, 5.879098]]}}], "superlattice": {"thicknesses_A": {"LaAlO₃": 20.4, "Na₀.₅Ag₀.₅TaO₃": 25.5}, "atoms_held": [1, 3, 6, 8, 11, 14, 17, 20, 23, 26, 29, 31, 34, 36, 39, 42, 45, 48, 51, 53, 56, 59, 63, 66, 70, 73, 76, 79, 82, 85, 89, 92, 95, 98, 102, 105, 108, 111, 115, 118], "structure_before_relaxing_A": {"symbols": ["O", "O", "O", "O", "O", "O", "O", "O", "O", "O", "O", "O", "O", "O", "O", "O", "O", "O", "O", "O", "O", "O", "O", "O", "O", "O", "O", "O", "O", "O", "O", "O", "O", "Al", "Al", "Al", "Al", "Al", "Al", "Al", "Al", "Al", "Al", "Al", "La", "La", "La", "La", "La", "La", "La", "La", "La", "La", "La", "O", "O", "O", "O", "O", "O", "O", "O", "O", "O", "O", "O", "O", "O", "O", "O", "O", "O", "O", "O", "O", "O", "O", "O", "O", "O", "O", "O", "O", "O", "O", "O", "O", "O", "O", "O", "O", "O", "O", "Ta", "Ta", "Ta", "Ta", "Ta", "Ta", "Ta", "Ta", "Ta", "Ta", "Ta", "Ta", "Ta", "Na", "Na", "Na", "Ag", "Ag", "Ag", "Na", "Na", "Na", "Na", "Ag", "Ag", "Ag"], "cell": [[5.522, 0.0, 0.0], [0.0, 5.522, 0.0], [0.0, 0.0, 45.857884]], "positions": [[1.379642, 1.38151, 45.683473], [1.379642, 1.38151, 7.23715], [1.379642, 1.38151, 14.64871], [4.140642, 1.37949, 7.585971], [4.140642, 1.37949, 14.997531], [1.381358, 4.14251, 45.683473], [1.381358, 4.14251, 7.23715], [1.381358, 4.14251, 14.64871], [4.142358, 4.14049, 7.585971], [4.142358, 4.14049, 14.997531], [0.256489, 0.000287, 1.85289], [0.256489, 0.000287, 9.26445], [0.256489, 0.000287, 16.67601], [2.504511, 2.761287, 1.85289], [2.504511, 2.761287, 9.26445], [2.504511, 2.761287, 16.67601], [1.379642, 1.38151, 3.880191], [1.379642, 1.38151, 11.291751], [1.379642, 1.38151, 18.703311], [4.140642, 1.37949, 3.531369], [4.140642, 1.37949, 10.942929], [4.140642, 1.37949, 18.354489], [1.381358, 4.14251, 3.880191], [1.381358, 4.14251, 11.291751], [1.381358, 4.14251, 18.703311], [4.142358, 4.14049, 3.531369], [4.142358, 4.14049, 10.942929], [4.142358, 4.14049, 18.354489], [5.265511, 5.521713, 5.55867], [5.265511, 5.521713, 12.97023], [3.017489, 2.760713, 5.55867], [3.017489, 2.760713, 12.97023], [3.017489, 2.760713, 20.38179], [0.0, 0.0, -0.0], [0.0, 0.0, 7.41156], [0.0, 0.0, 14.82312], [2.761, 2.761, 7.41156], [2.761, 2.761, 14.82312], [0.0, 0.0, 3.70578], [0.0, 0.0, 11.11734], [0.0, 0.0, 18.5289], [2.761, 2.761, 3.70578], [2.761, 2.761, 11.11734], [2.761, 2.761, 18.5289], [2.756905, 5.521298, 1.85289], [2.756905, 5.521298, 9.26445], [2.756905, 5.521298, 16.67601], [0.004095, 2.760298, 1.85289], [0.004095, 2.760298, 9.26445], [0.004095, 2.760298, 16.67601], [2.765095, 0.000702, 5.55867], [2.765095, 0.000702, 12.97023], [5.517905, 2.761702, 5.55867], [5.517905, 2.761702, 12.97023], [5.517905, 2.761702, 20.38179], [1.210984, 1.550044, 22.019266], [1.210984, 1.550044, 29.858064], [1.210984, 1.550044, 37.696862], [3.921262, 1.160242, 22.340566], [3.921262, 1.160242, 30.179364], [3.921262, 1.160242, 38.018162], [3.921262, 1.160242, 45.85696], [1.600738, 4.361758, 22.342414], [1.600738, 4.361758, 30.181212], [1.600738, 4.361758, 38.02001], [4.311016, 3.971956, 22.663714], [4.311016, 3.971956, 30.502512], [4.311016, 3.971956, 38.34131], [4.311016, 3.971956, 0.322224], [0.197032, 0.252247, 24.301189], [0.197032, 0.252247, 32.139987], [0.197032, 0.252247, 39.978785], [2.509389, 2.562477, 24.301189], [2.509389, 2.562477, 32.139987], [2.509389, 2.562477, 39.978785], [1.210984, 1.550044, 26.583113], [1.210984, 1.550044, 34.421911], [1.210984, 1.550044, 42.260709], [3.921262, 1.160242, 26.261813], [3.921262, 1.160242, 34.100611], [3.921262, 1.160242, 41.939409], [1.600738, 4.361758, 26.259965], [1.600738, 4.361758, 34.098763], [1.600738, 4.361758, 41.937561], [4.311016, 3.971956, 25.938665], [4.311016, 3.971956, 33.777463], [4.311016, 3.971956, 41.616261], [5.324968, 5.269753, 20.38179], [5.324968, 5.269753, 28.220588], [5.324968, 5.269753, 36.059386], [5.324968, 5.269753, 43.898184], [3.012611, 2.959523, 28.220588], [3.012611, 2.959523, 36.059386], [3.012611, 2.959523, 43.898184], [-0.0, -0.0, 22.34149], [-0.0, -0.0, 30.180288], [-0.0, -0.0, 38.019086], [2.761, 2.761, 22.34149], [2.761, 2.761, 30.180288], [2.761, 2.761, 38.019086], [2.761, 2.761, 0.0], [-0.0, -0.0, 26.260889], [-0.0, -0.0, 34.099687], [-0.0, -0.0, 41.938485], [2.761, 2.761, 26.260889], [2.761, 2.761, 34.099687], [2.761, 2.761, 41.938485], [2.782005, 5.502635, 24.301189], [2.782005, 5.502635, 32.139987], [2.782005, 5.502635, 39.978785], [0.035611, 2.725439, 24.301189], [0.035611, 2.725439, 32.139987], [0.035611, 2.725439, 39.978785], [2.739995, 0.019365, 20.38179], [2.739995, 0.019365, 28.220588], [2.739995, 0.019365, 36.059386], [2.739995, 0.019365, 43.898184], [5.486389, 2.796561, 28.220588], [5.486389, 2.796561, 36.059386], [5.486389, 2.796561, 43.898184]]}, "structure_after_relaxing_A": {"symbols": ["O", "O", "O", "O", "O", "O", "O", "O", "O", "O", "O", "O", "O", "O", "O", "O", "O", "O", "O", "O", "O", "O", "O", "O", "O", "O", "O", "O", "O", "O", "O", "O", "O", "Al", "Al", "Al", "Al", "Al", "Al", "Al", "Al", "Al", "Al", "Al", "La", "La", "La", "La", "La", "La", "La", "La", "La", "La", "La", "O", "O", "O", "O", "O", "O", "O", "O", "O", "O", "O", "O", "O", "O", "O", "O", "O", "O", "O", "O", "O", "O", "O", "O", "O", "O", "O", "O", "O", "O", "O", "O", "O", "O", "O", "O", "O", "O", "O", "Ta", "Ta", "Ta", "Ta", "Ta", "Ta", "Ta", "Ta", "Ta", "Ta", "Ta", "Ta", "Ta", "Na", "Na", "Na", "Ag", "Ag", "Ag", "Na", "Na", "Na", "Na", "Ag", "Ag", "Ag"], "cell": [[5.522, 0.0, 0.0], [0.0, 5.522, 0.0], [0.0, 0.0, 45.857884]], "positions": [[1.378183, 1.348986, 45.664095], [1.379642, 1.38151, 7.23715], [1.374001, 1.385938, 14.635296], [4.140642, 1.37949, 7.585971], [4.136067, 1.375374, 14.979421], [1.380434, 4.158888, 45.820813], [1.381358, 4.14251, 7.23715], [1.377363, 4.139425, 14.649437], [4.142358, 4.14049, 7.585971], [4.137885, 4.144251, 14.987326], [0.252909, 0.081198, 1.850545], [0.256489, 0.000287, 9.26445], [0.244029, 0.014691, 16.662149], [2.51945, 2.675372, 1.891599], [2.504511, 2.761287, 9.26445], [2.527156, 2.74168, 16.661988], [1.377292, 1.382106, 3.920162], [1.379642, 1.38151, 11.291751], [1.3576, 1.401733, 18.66942], [4.135244, 1.371794, 3.57092], [4.140642, 1.37949, 10.942929], [4.185256, 1.422366, 18.380743], [1.387145, 4.13978, 3.846324], [1.381358, 4.14251, 11.291751], [1.345307, 4.105978, 18.642475], [4.14628, 4.12645, 3.513618], [4.142358, 4.14049, 10.942929], [4.160322, 4.121744, 18.340717], [5.267014, 5.491692, 5.559146], [5.265511, 5.521713, 12.97023], [3.01572, 2.783011, 5.569117], [3.017489, 2.760713, 12.97023], [2.979256, 2.770545, 20.410635], [-0.005308, -0.018009, -0.067864], [0.0, 0.0, 7.41156], [-0.003684, 0.002897, 14.817833], [2.761, 2.761, 7.41156], [2.767004, 2.758336, 14.817922], [-0.003183, 0.001359, 3.705501], [0.0, 0.0, 11.11734], [0.013183, 0.006784, 18.505819], [2.764548, 2.747766, 3.740364], [2.761, 2.761, 11.11734], [2.749913, 2.758497, 18.504948], [2.741139, 5.516359, 1.865054], [2.756905, 5.521298, 9.26445], [2.76536, 5.523629, 16.729249], [0.000719, 2.732599, 1.865462], [0.004095, 2.760298, 9.26445], [0.017161, 2.762419, 16.625001], [2.767336, -0.005979, 5.571628], [2.765095, 0.000702, 12.97023], [5.519992, 2.766176, 5.571236], [5.517905, 2.761702, 12.97023], [5.507292, 2.788415, 20.146127], [1.123032, 1.607284, 22.084937], [1.210984, 1.550044, 29.858064], [1.205825, 1.550109, 37.688783], [3.872537, 1.1096, 22.466815], [3.921262, 1.160242, 30.179364], [3.911744, 1.16095, 38.024494], [4.148214, 1.343143, 46.02331], [1.576064, 4.334204, 22.194273], [1.600738, 4.361758, 30.181212], [1.598116, 4.358918, 38.005565], [4.386355, 3.865147, 22.51084], [4.311016, 3.971956, 30.502512], [4.299991, 3.966909, 38.343581], [4.153141, 4.142316, 0.293226], [0.251418, 0.164154, 24.302335], [0.197032, 0.252247, 32.139987], [0.204472, 0.236296, 39.987577], [2.488228, 2.689521, 24.306601], [2.509389, 2.562477, 32.139987], [2.465595, 2.569546, 39.951688], [1.209043, 1.566835, 26.559026], [1.210984, 1.550044, 34.421911], [1.193141, 1.563098, 42.262922], [3.923947, 1.171603, 26.206419], [3.921262, 1.160242, 34.100611], [3.89082, 1.154045, 41.883472], [1.61672, 4.384907, 26.332967], [1.600738, 4.361758, 34.098763], [1.578626, 4.351017, 41.973776], [4.322625, 3.975435, 25.951827], [4.311016, 3.971956, 33.777463], [4.288895, 3.973246, 41.622616], [5.291969, 5.463093, 20.410099], [5.302448, 5.290864, 28.217901], [5.324968, 5.269753, 36.059386], [5.288526, 5.356085, 43.933664], [3.029967, 2.938379, 28.2214], [3.012611, 2.959523, 36.059386], [3.061404, 2.907975, 43.840783], [-0.018851, -0.00348, 22.330427], [0.0, 0.0, 30.180288], [-0.00104, -0.000968, 38.06425], [2.753275, 2.740749, 22.333934], [2.761, 2.761, 30.180288], [2.753702, 2.759909, 37.982793], [2.748389, 2.750724, -0.159923], [0.002941, 0.005284, 26.264939], [0.0, 0.0, 34.099687], [-0.027563, 0.002264, 42.038666], [2.761724, 2.780531, 26.269767], [2.761, 2.761, 34.099687], [2.742853, 2.757311, 41.84538], [2.740842, 5.490281, 24.356319], [2.782005, 5.502635, 32.139987], [2.764574, 5.496892, 39.968059], [0.019797, 2.702757, 24.339969], [0.035611, 2.725439, 32.139987], [-0.006243, 2.700019, 39.979614], [2.759451, 0.005246, 20.192452], [2.751526, 0.033946, 28.237073], [2.739995, 0.019365, 36.059386], [2.721543, 0.005852, 43.838525], [5.494714, 2.804589, 28.23062], [5.486389, 2.796561, 36.059386], [5.540372, 2.810179, 43.940438]]}}, "run_times": ["r²SCAN relaxation of a strained layer in the DFT code, 4 runs (20 atoms): 18 to 88 s each on 16 vCPUs (AMD EPYC, Intel Xeon).", "r²SCAN bands and permittivity of a strained layer in the DFT code, 2 runs (20 atoms): 60 to 145 s each on 16 vCPUs (Intel Xeon).", "r²SCAN, HSE06, dielectric-dependent hybrid and spin–orbit levels of a strained layer in the DFT code, 2 runs (20 atoms): 105 to 114 s each on 16 vCPUs (AMD EPYC).", "r²SCAN relaxation of the superlattice (120 atoms): 196 s on 16 vCPUs (AMD EPYC)."]}